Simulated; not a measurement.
{"material": "amorphous SiO₂/largely crystalline HfO₂ with an oxide layer of 75% Ti and 25% Li", "family": "dipole layers between amorphous silica and largely crystalline hafnia", "design": {"dopant": "Li", "codopant": "Ti", "share": 75}, "added_cations_1e14_per_cm2": {"Li": 1.81, "Ti": 5.44}, "method": "Learned potentials made this structure. NEP89 quenched the two films, and PET-MAD relaxed them, and then, with every mass set to 25 u, melted the middle of the stack at 5000 K, held it at 3200 K for 4.5 ps, cooled it to 1400 K in 9 ps and then to 100 K, and relaxed it. r²SCAN at 500 eV (PAW, Γ point, dipole correction) then relaxed it for up to 12 steps, towards 0.12 eV/Å. Atoms tagged 0 stayed where the potentials put them, and those tagged 2 moved as one body. The undoped stacks' and crystalline oxides' values were calculated beforehand in the DFT code, with the same PAW files. A threshold shift is the vacuum step of a blank, which is the same stack with a layer of HfO₂, less this stack's.", "check_against_measurements": "This method missed its check: for six elements, differences between mean shifts were 0.32 V off, where 0.25 was allowed and predicting no change gives 0.44. That supports a large change's direction, and not its size. The other quantities are unchecked. No measured shift was compared for Li. Measured with Ti alone, in other stacks: about +0.25 V for 1 nm of its oxide (Maeng et al., Applied Physics Letters 96, 082905, 2010).", "limits": "There is no silicon channel, gate metal or fixed charge, and the layer was put at the interface by hand. The potentials have no explicit long-range electrostatics. PET-MAD's energies favour large dipoles more than r²SCAN's do, so it probably exaggerates differences between layers. The slab's free faces can set its gap. The melt's height is fixed by an assumed volume for each oxide, which the added thickness mostly repeats.", "note": "This is one small glass. Its step scatters from glass to glass by 0.6 to 1.2 V, depending on the layer, so only the mean of many is a prediction. A state's shares are as the DFT code divides it among the atoms, and another division would give other shares.", "zero_of_the_shifts": "The blank only adds HfO₂ to HfO₂, which should shift nothing, yet its vacuum step lies 0.26 ± 0.05 V from that of the stack with no layer, for an unknown cause. So the zero of these shifts is unsure by about that much, and those from the blank were mostly more negative than the measured ones.", "threshold_shift_of_all_cells_V": {"mean": -0.454, "standard_error": 0.077, "cells": 128, "mean_from_the_stack_with_no_layer": -0.189}, "r2SCAN": {"vacuum_step_hafnia_less_silica_eV": -1.371, "slab_gap_eV": 3.161, "highest_filled_state_shares": {"O": 0.95, "Si": 0.0, "Hf": 0.05, "Li": 0.0, "Ti": 0.0}, "lowest_empty_state_shares": {"O": 0.19, "Si": 0.0, "Hf": 0.04, "Li": 0.0, "Ti": 0.77}, "threshold_shift_V": 0.02, "largest_force_left_eV_per_angstrom": 0.101, "dopants": {"Li": {"effective_coordination_number": 4.06, "oxygen_bond_angstrom": 2.132, "share_of_its_oxygens_on_Si": 0.56, "share_of_its_oxygens_on_Hf": 0.33}, "Ti": {"effective_coordination_number": 4.37, "oxygen_bond_angstrom": 1.877, "share_of_its_oxygens_on_Si": 0.3, "share_of_its_oxygens_on_Hf": 0.7}}, "Si_O_Si_bridges": 42, "oxygens_on_one_Si": 12, "O_O_bonds": 0}, "structure_from_the_learned_potentials": {"cell_angstrom": [10.5, 10.5, 28.0], "elements": "O O O O Si O O Si O Si O Si O O O O O Si Si O O Si Si Si O Si O O O Si O O O Si Si O O O Si O Si O O Si O Si O O Si O O O O O Si O O O O O O Si O Si Si O O O Si O O Si O O Hf O O O O O Hf O Hf Hf O O O Hf Hf O Hf Hf O O Hf Hf O O O O O O O O O Hf O O Hf Hf O O O O O O O Hf O O O Hf Hf Hf O Hf Hf O O O Hf O O O Hf O O O Hf O Hf O Hf O O Li Ti O O O O O O O O O Ti O O O Ti Li Ti Ti Ti", "tags": "111010101100111010101010011111110101000001110000000000011001110011110001112212122212112122222111111122121221212212112121112111222212211221112122111111111111111111111", "positions_angstrom": [[2.775, 5.556, 11.589], [7.702, 8.229, 9.548], [9.526, 2.07, 11.973], [5.884, 2.443, 5.362], [0.602, 1.692, 11.544], [0.564, 1.267, 5.277], [5.352, 10.135, 13.756], [8.22, 1.629, 8.162], [8.962, 6.024, 9.071], [3.094, 5.914, 10.04], [4.979, 0.571, 7.128], [3.121, 4.092, 7.545], [6.351, 8.742, 11.761], [0.51, 8.754, 9.916], [0.967, 8.352, 12.752], [8.508, 2.124, 5.123], [9.044, 8.773, 11.699], [9.2, 8.319, 5.74], [1.609, 8.198, 8.868], [8.0, 7.351, 5.134], [5.648, 0.909, 9.713], [5.835, 0.018, 8.381], [7.671, 8.079, 11.17], [1.862, 1.843, 8.64], [3.276, 1.653, 5.494], [4.316, 8.015, 8.819], [8.491, 2.069, 9.646], [3.375, 4.681, 9.046], [3.513, 6.447, 15.66], [2.456, 5.195, 15.75], [10.45, 6.582, 11.273], [1.846, 6.648, 9.309], [7.012, 6.582, 7.411], [9.161, 5.827, 10.659], [3.934, 6.487, 6.032], [3.03, 8.951, 9.117], [9.583, 1.3, 7.359], [5.411, 6.386, 5.338], [4.66, 1.943, 6.312], [0.157, 7.94, 5.09], [6.974, 6.236, 5.809], [0.799, 0.179, 11.954], [3.184, 1.576, 9.561], [8.665, 2.961, 10.947], [1.915, 0.639, 7.548], [9.534, 1.0, 5.756], [1.792, 3.168, 7.677], [2.84, 7.321, 5.173], [8.152, 7.243, 8.371], [7.395, 0.229, 7.974], [2.162, 9.77, 5.287], [4.149, 7.168, 7.474], [7.429, 4.682, 5.491], [3.195, 5.057, 6.257], [1.643, 8.293, 5.67], [4.138, 10.271, 11.451], [4.402, 6.917, 10.019], [9.048, 9.944, 5.488], [7.467, 2.858, 7.404], [7.848, 6.456, 11.411], [5.277, 5.128, 13.004], [4.966, 9.276, 12.454], [4.41, 3.12, 7.401], [1.981, 0.748, 5.902], [4.324, 1.166, 10.622], [0.776, 1.956, 9.901], [5.555, 8.976, 8.618], [1.493, 2.688, 12.525], [7.337, 3.072, 5.796], [9.196, 7.953, 7.342], [1.437, 8.235, 7.267], [0.07, 8.226, 11.422], [9.6, 4.292, 10.85], [0.492, 8.696, 19.125], [2.236, 0.55, 22.482], [0.484, 6.949, 22.906], [6.823, 5.839, 17.718], [2.24, 9.797, 20.898], [9.438, 0.849, 17.175], [5.737, 9.804, 20.894], [9.235, 0.551, 22.48], [5.737, 7.277, 21.095], [9.309, 10.105, 18.893], [5.736, 0.554, 22.478], [6.408, 2.531, 13.807], [8.987, 4.346, 14.466], [5.736, 2.027, 21.088], [7.52, 7.6, 17.263], [7.488, 8.391, 21.378], [7.487, 4.508, 22.851], [5.736, 5.803, 22.483], [0.488, 3.136, 21.38], [3.988, 4.508, 22.854], [0.851, 3.505, 19.022], [3.702, 6.133, 13.333], [3.98, 2.086, 17.469], [2.376, 8.791, 17.187], [9.467, 0.205, 14.072], [4.206, 5.961, 18.623], [2.171, 1.188, 17.323], [0.487, 4.506, 22.851], [9.237, 7.272, 21.085], [1.856, 0.635, 14.348], [7.49, 6.951, 22.905], [7.402, 8.558, 19.136], [7.487, 3.141, 21.377], [2.237, 7.269, 21.092], [2.769, 4.105, 16.943], [3.985, 8.389, 21.382], [0.438, 2.209, 17.554], [7.487, 9.758, 22.853], [0.485, 9.756, 22.848], [7.396, 0.576, 18.741], [2.237, 2.019, 21.09], [3.999, 0.661, 19.025], [3.879, 8.621, 19.245], [3.984, 6.949, 22.91], [5.834, 4.557, 18.739], [9.238, 2.022, 21.09], [7.344, 3.285, 19.254], [3.982, 3.39, 19.167], [2.404, 4.835, 18.867], [3.986, 3.14, 21.38], [5.619, 1.085, 14.97], [4.106, 7.992, 12.902], [2.193, 10.105, 18.788], [2.236, 5.8, 22.483], [5.736, 4.555, 20.896], [3.986, 1.699, 22.906], [3.988, 9.758, 22.855], [7.61, 2.181, 17.506], [7.486, 1.701, 22.903], [9.234, 9.8, 20.895], [7.231, 3.507, 11.374], [5.626, 9.893, 18.702], [9.238, 4.549, 20.894], [0.486, 1.698, 22.909], [7.564, 8.816, 15.568], [0.459, 7.683, 16.989], [0.472, 0.77, 19.136], [9.236, 5.802, 22.477], [9.241, 6.444, 16.718], [0.488, 8.386, 21.377], [2.239, 4.548, 20.898], [4.55, 2.397, 11.653], [1.079, 4.614, 12.03], [0.616, 9.937, 13.729], [5.807, 3.159, 17.18], [0.782, 2.932, 15.572], [1.796, 6.517, 18.083], [5.437, 8.287, 17.312], [0.943, 5.82, 15.773], [0.185, 8.966, 15.392], [2.627, 4.529, 14.257], [9.242, 8.841, 17.368], [9.194, 3.423, 17.152], [5.801, 3.466, 12.451], [7.543, 1.15, 15.664], [3.849, 2.135, 15.267], [5.299, 0.567, 16.948], [2.093, 2.4, 14.384], [8.565, 2.236, 14.054], [8.875, 10.02, 15.667], [3.75, 7.512, 17.644], [9.75, 4.735, 15.884]]}, "structure_after_r2SCAN": {"cell_angstrom": [10.5, 10.5, 28.0], "elements": "O O O O Si O O Si O Si O Si O O O O O Si Si O O Si Si Si O Si O O O Si O O O Si Si O O O Si O Si O O Si O Si O O Si O O O O O Si O O O O O O Si O Si Si O O O Si O O Si O O Hf O O O O O Hf O Hf Hf O O O Hf Hf O Hf Hf O O Hf Hf O O O O O O O O O Hf O O Hf Hf O O O O O O O Hf O O O Hf Hf Hf O Hf Hf O O O Hf O O O Hf O O O Hf O Hf O Hf O O Li Ti O O O O O O O O O Ti O O O Ti Li Ti Ti Ti", "tags": "111010101100111010101010011111110101000001110000000000011001110011110001112212122212112122222111111122121221212212112121112111222212211221112122111111111111111111111", "positions_angstrom": [[2.789, 5.526, 11.558], [7.715, 8.229, 9.547], [9.498, 2.067, 11.952], [5.884, 2.443, 5.362], [0.56, 1.663, 11.485], [0.564, 1.267, 5.277], [5.339, 10.117, 13.694], [8.22, 1.629, 8.162], [8.954, 6.014, 9.062], [3.107, 5.914, 10.022], [4.979, 0.571, 7.128], [3.121, 4.092, 7.545], [6.361, 8.75, 11.726], [0.485, 8.743, 9.876], [1.033, 8.33, 12.679], [8.508, 2.124, 5.123], [9.063, 8.756, 11.705], [9.2, 8.319, 5.74], [1.611, 8.196, 8.86], [8.0, 7.351, 5.134], [5.638, 0.924, 9.704], [5.835, 0.018, 8.381], [7.687, 8.076, 11.167], [1.862, 1.843, 8.64], [3.276, 1.653, 5.494], [4.317, 8.018, 8.814], [8.489, 2.051, 9.646], [3.388, 4.678, 9.038], [3.504, 6.39, 15.516], [2.435, 5.142, 15.607], [10.457, 6.572, 11.249], [1.857, 6.65, 9.303], [7.012, 6.582, 7.411], [9.164, 5.823, 10.649], [3.934, 6.487, 6.032], [3.029, 8.95, 9.115], [9.583, 1.3, 7.359], [5.411, 6.386, 5.338], [4.66, 1.943, 6.312], [0.157, 7.94, 5.09], [6.974, 6.236, 5.809], [0.753, 0.144, 11.867], [3.168, 1.6, 9.581], [8.65, 2.972, 10.924], [1.915, 0.639, 7.548], [9.534, 1.0, 5.756], [1.792, 3.168, 7.677], [2.84, 7.321, 5.173], [8.152, 7.243, 8.371], [7.395, 0.229, 7.974], [2.162, 9.77, 5.287], [4.149, 7.168, 7.474], [7.429, 4.682, 5.491], [3.195, 5.057, 6.257], [1.643, 8.293, 5.67], [4.124, 10.25, 11.406], [4.412, 6.916, 10.008], [9.048, 9.944, 5.488], [7.467, 2.858, 7.404], [7.855, 6.453, 11.408], [5.327, 5.145, 12.999], [4.962, 9.257, 12.395], [4.41, 3.12, 7.401], [1.981, 0.748, 5.902], [4.317, 1.166, 10.616], [0.739, 1.941, 9.856], [5.557, 8.979, 8.625], [1.482, 2.651, 12.434], [7.337, 3.072, 5.796], [9.196, 7.953, 7.342], [1.437, 8.235, 7.267], [0.084, 8.215, 11.386], [9.602, 4.286, 10.838], [0.486, 8.644, 18.942], [2.233, 0.499, 22.308], [0.481, 6.897, 22.733], [6.822, 5.796, 17.567], [2.236, 9.745, 20.724], [9.436, 0.817, 17.036], [5.734, 9.753, 20.721], [9.232, 0.5, 22.306], [5.734, 7.226, 20.922], [9.297, 10.064, 18.733], [5.733, 0.502, 22.305], [6.477, 2.543, 13.734], [8.989, 4.321, 14.301], [5.733, 1.976, 20.915], [7.507, 7.554, 17.082], [7.484, 8.339, 21.204], [7.484, 4.457, 22.678], [5.733, 5.752, 22.31], [0.485, 3.085, 21.206], [3.984, 4.456, 22.681], [0.852, 3.467, 18.853], [3.73, 6.121, 13.278], [3.972, 2.043, 17.33], [2.379, 8.75, 17.021], [9.516, 0.219, 13.977], [4.205, 5.913, 18.454], [2.17, 1.146, 17.165], [0.483, 4.455, 22.678], [9.234, 7.221, 20.912], [1.906, 0.597, 14.238], [7.486, 6.899, 22.732], [7.391, 8.503, 18.965], [7.484, 3.089, 21.204], [2.233, 7.218, 20.918], [2.759, 4.062, 16.8], [3.982, 8.337, 21.208], [0.437, 2.168, 17.402], [7.484, 9.707, 22.68], [0.482, 9.705, 22.675], [7.39, 0.528, 18.583], [2.233, 1.968, 20.917], [3.994, 0.616, 18.874], [3.878, 8.576, 19.072], [3.981, 6.898, 22.736], [5.831, 4.507, 18.567], [9.234, 1.971, 20.917], [7.345, 3.244, 19.082], [3.978, 3.347, 19.005], [2.406, 4.807, 18.713], [3.983, 3.088, 21.206], [5.628, 1.09, 14.849], [4.106, 7.974, 12.836], [2.191, 10.064, 18.618], [2.233, 5.748, 22.31], [5.733, 4.504, 20.723], [3.983, 1.648, 22.732], [3.985, 9.706, 22.682], [7.609, 2.139, 17.361], [7.482, 1.65, 22.73], [9.231, 9.749, 20.722], [7.205, 3.535, 11.292], [5.626, 9.847, 18.534], [9.234, 4.498, 20.72], [0.483, 1.646, 22.736], [7.58, 8.757, 15.378], [0.441, 7.647, 16.855], [0.474, 0.721, 18.979], [9.233, 5.751, 22.304], [9.232, 6.409, 16.55], [0.484, 8.334, 21.204], [2.236, 4.497, 20.725], [4.544, 2.37, 11.682], [1.105, 4.587, 12.001], [0.656, 9.912, 13.652], [5.806, 3.117, 17.011], [0.787, 2.895, 15.431], [1.8, 6.48, 17.923], [5.433, 8.248, 17.137], [0.934, 5.783, 15.624], [0.196, 8.93, 15.272], [2.619, 4.474, 14.123], [9.213, 8.803, 17.208], [9.192, 3.379, 16.976], [5.809, 3.481, 12.415], [7.546, 1.085, 15.532], [3.863, 2.128, 15.133], [5.304, 0.536, 16.806], [2.112, 2.375, 14.262], [8.609, 2.199, 13.935], [8.864, 9.987, 15.523], [3.75, 7.472, 17.482], [9.74, 4.708, 15.731]]}, "run_times": ["melt and quench of 2 cells with the learned potential PET-MAD, 64 runs (165 atoms): 2,270 to 5,485 s each on 4 vCPUs (AMD EPYC, Intel Xeon).", "r²SCAN relaxation, 128 runs (165 atoms): 124 to 843 s each on 16 vCPUs (AMD EPYC, Intel Xeon).", "HSE06 single point, 4 runs (165 atoms): 485 to 1,230 s each on 16 vCPUs (AMD EPYC, Intel Xeon)."]}